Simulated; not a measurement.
{"formula": "TiCo3Al2", "space_group": "Cmmm", "property": "altermagnetism and spin splitting", "method": {"name": "r²SCAN", "program": "dft", "known_error": "Its classing of a given order agreed with a second analysis for all 137 antiferromagnets in our tests, so it is as sure as the calculated order and structure."}, "notes": ["The remaining notes are on the crystal's structure and ground state.", "r²SCAN puts the magnetic metals Cr, Fe and Co too low in energy beside many of their compounds, so one that has been made can seem unstable, most of all where that element is among its competing phases.", "r²SCAN can give a metal moments that are too large, or that the real one lacks, and can choose the wrong order."], "values": {"is_altermagnet": false, "largest_spin_moment_within_a_sphere_μB": 0.94}, "structure": {"cell": {"a": 4.127, "b": 12.394, "c": 5.651}, "sites": [["Ti", "4i", 0, 0.1622, 0], ["Co", "4k", 0, 0, 0.2543], ["Co", "8n", 0, 0.3325, 0.2497], ["Al", "2b", 0.5, 0, 0], ["Al", "2c", 0.5, 0, 0.5], ["Al", "4j", 0, 0.1674, 0.5]], "relaxed_in": "r²SCAN", "starting_structure": "a calculated one from the Alexandria database"}, "ground_state": {"method": "r²SCAN", "program": "dft", "energy_above_hull_meV_per_atom": 45, "magnetic_order": "antiferromagnetic"}, "notes_on_the_results": {"notes": ["In the calculated order, spins are opposed in all of the Co1–Co1 pairs at 2.78 Å and in all of the Co2–Co2 pairs at 2.83 Å. An element's sites are numbered as they come in the structure. The real crystal's pattern can be another.", "It isn't an altermagnet, since an inversion takes one spin's atoms to the other's, which makes the two spins' bands the same at every k-point. None of the orders that were searched is one."]}}